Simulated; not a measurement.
{"formula": "RbGdBeTe3", "space_group": "Cmcm", "property": "band gap", "method": {"name": "HSE06, without phonons or spin–orbit coupling, but for the values that name the coupling", "program": "dft", "known_error": "In our tests on 150 semiconductors to which it gave 1 to 4 eV, HSE06 missed the measured gap by 0.3 eV on average, and was up to about 1 eV too narrow in ionic ones."}, "notes": ["Whether the gap is direct is judged in the zone of the magnetic cell, which is twice as large as the crystal's primitive cell and folds its bands.", "That is with the moments along c, and is only an estimate, since a magnet's band edges may be other states in the two methods.", "The remaining notes are on the crystal's structure and ground state.", "r²SCAN+rVV10 can choose the wrong magnetic order, or give one to a crystal that really has none."], "caution": "The crystal's structure or ground state is in some doubt; see the notes after the results.", "structure": {"cell": {"a": 4.308, "b": 15.932, "c": 11.641}, "sites": [["Rb", "4c", 0, 0.2592, 0.25], ["Gd", "4a", 0, 0, 0], ["Be", "4c", 0, 0.5406, 0.25], ["Te", "4c", 0, 0.9433, 0.25], ["Te", "8f", 0, 0.3732, 0.5741]], "relaxed_in": "r²SCAN+rVV10", "starting_structure": "a calculated one from the Open Quantum Materials Database"}, "values": {"band_gap_eV": 1.96, "gap_type": "indirect", "least_direct_gap_eV": 2.11, "band_gap_with_spin_orbit_eV": 1.77}, "ground_state": {"method": "r²SCAN+rVV10", "program": "dft", "energy_above_hull_meV_per_atom": 44, "band_gap_eV": 1.66, "band_gap_with_spin_orbit_eV": 1.47, "magnetic_order": "antiferromagnetic"}, "notes_on_the_results": {"notes": ["The gap with spin–orbit coupling is HSE06's, less the 0.19 eV that the coupling takes from the gap in r²SCAN+rVV10 on this structure.", "The remaining notes are on the crystal's structure and ground state.", "The ground state's band edges weren't searched for again with spin–orbit coupling, so its gap with that may be too wide."]}, "run_times": {"this_property": ["HSE06 single point with band energies (24 atoms, 8 k-points, bands at 5 k-points, spin-polarised): 59 s on 32 vCPUs (Intel Xeon).", "PBEsol+U single point (24 atoms, 4 k-points, spin-polarised): 17 s on 4 vCPUs (Intel Xeon).", "HSE06 single point (24 atoms, 8 k-points, spin-polarised): 47 s on 32 vCPUs (Intel Xeon).", "Together these used 58 vCPU-minutes."]}}